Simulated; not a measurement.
{"formula": "La5Ge3", "space_group": "P6_3/mcm", "property": "orbital make-up of the electronic states", "method": {"name": "r²SCAN, with Löwdin's projections of the states", "program": "our DFT code", "known_error": "In our tests on 61 crystals, our DFT code and VASP agreed within 0.05 eV on a centre and 1 point on a share nine times in ten, but another choice of orbitals often changes a share by 10 to 60% of itself, and typically moves a centre by 0.1 eV, or by 0.3 for an early metal's d and 0.7 for a metal's p."}, "notes": ["Our DFT code projects the states on free atoms' orbitals, made orthogonal by Löwdin's method, and our own script averages over energy, so counts and shares are approximate.", "A shell's centre is the mean energy of the middle 80% of its filled states, over all its element's atoms, and its marks are the means around their 10% and 90% points. Its count includes its share of the bonds, so a formally empty shell has one too.", "Energies are from the Fermi level, and states are counted down to −12 eV, or −17 for La 5d, Ge 4s and Ge 4p. A shell may have gaps between its marks, so its centre is a mean and needn't be a level. Weight in a distant band can pull a mark far out, and the centre too.", "Densities of states are of both spins, and are converged to about 5%, except beside narrow peaks and in dips. Those at the Fermi level are averaged over about 0.1 eV, so beside a steep edge they take in its tail.", "The rest of the states lies in shells that aren't named, such as most elements' outer s, or in no orbital, as between the atoms. Most metals' empty p shells aren't projected on, so their neighbours' counts and shares take in part of that weight.", "The d shell of La is wide enough to take in part of the neighbours' states, so its weight in the filled states and at the Fermi level can be too high.", "The f shell of La is empty in the free atom, so its count is mixed in from other states, and its weight in the filled states and at the Fermi level depends much on the projection."], "caution": "The crystal's structure or ground state is in some doubt; see the notes after the results.", "structure": {"cell": {"a": 9.028, "c": 6.955}, "sites": [["La", "4d", "1/3", "2/3", 0], ["La", "6g", 0.2502, 0, 0.25], ["Ge", "6g", 0.6091, 0, 0.25]], "relaxed_in": "r²SCAN", "starting_structure": "a calculated one from the Materials Project"}, "values": {"filled_shells": {"La 5d": {"electrons_per_atom": 2.0, "centre_eV": -1.58, "lower_mark_eV": -5.5, "upper_mark_eV": -0.3}, "La 4f": {"electrons_per_atom": 0.1, "centre_eV": -1.19, "lower_mark_eV": -3.5, "upper_mark_eV": -0.2}, "Ge 4s": {"electrons_per_atom": 1.4, "centre_eV": -7.79, "lower_mark_eV": -8.1, "upper_mark_eV": -7.0}, "Ge 4p": {"electrons_per_atom": 3.0, "centre_eV": -1.65, "lower_mark_eV": -2.6, "upper_mark_eV": -0.7}}, "states_at_the_fermi_level_per_eV_per_atom": 0.68, "mean_states_per_eV_per_atom_in_ranges_from_the_fermi_level": {"−1.5 to 0 eV": 0.92, "−0.3 to 0 eV": 0.72, "0 to 0.3 eV": 0.9, "0 to 1.5 eV": 1.11}, "shares_at_the_fermi_level_percent": {"La 5d": 76, "Ge 4p": 9, "La 4f": 7, "the rest": 9}, "states_at_the_fermi_level_per_eV_per_atom_of_its_element": {"La 5d": 0.82, "La 4f": 0.071, "Ge 4s": 0.009, "Ge 4p": 0.16}}, "ground_state": {"method": "r²SCAN", "program": "our DFT code", "energy_above_hull_meV_per_atom": 39, "magnetic_order": "ferromagnetic"}, "notes_on_the_results": {"notes": ["Within 1.5 eV of the Fermi level the density of states, per eV and atom and averaged over about 0.1 eV, is highest (1.83) at the upper end of that range. Within 1.5 eV of the Fermi level it is lowest (0.43) at −0.45 eV.", "The remaining notes are on the crystal's structure and ground state.", "DFT often gives a metal weak moments that the real one lacks, so this one's may not be real."]}, "run_times": {"this_property": ["Our DFT code, r²SCAN single point with density of states (16 atoms, 5×5×5 k-mesh, 810-point k-mesh for the density of states, spin-polarised): 80 s on 16 vCPUs (AMD EPYC)."]}}